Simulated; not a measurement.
{"formula": "Ca2Pd3CuAl4", "space_group": "P-4m2", "property": "plasma frequency and Fermi velocity", "method": {"name": "r²SCAN", "program": "The DFT code and BoltzTraP2 26.3.1", "known_error": "In our tests on 28 metals, its plasma frequencies missed the measured ones by 13% in the median and were mostly too high, most of all in the magnets Fe and FeSn, at 1.7 and 2.6 times the measured."}, "notes": ["BoltzTraP2 interpolated the bands from 276 irreducible k-points. The sums over the Fermi surface are at 300 K, without spin–orbit coupling. The plasma frequency is Drude's, unscreened. All electrons are taken to have one mean free path λ, which isn't calculated. Correlations that make electrons heavier are left out."], "values": {"plasma_frequency_eV": 5.27, "rms_fermi_velocity_1e5_m_per_s": 6.63, "resistivity_times_mean_free_path_1e-16_ohm_m2": 12.4, "lowest_plasma_frequency_eV": 4.23, "highest_plasma_frequency_eV": 5.72, "resistivity_times_mean_free_path_along_best_axis_1e-16_ohm_m2": 10.3, "resistivity_times_mean_free_path_along_worst_axis_1e-16_ohm_m2": 21.2}, "structure": {"cell": {"a": 4.331, "c": 9.969}, "sites": [["Ca", "2g", 0, 0.5, 0.2417], ["Pd", "1a", 0, 0, 0], ["Pd", "2g", 0, 0.5, 0.6325], ["Cu", "1b", 0.5, 0.5, 0], ["Al", "1c", 0.5, 0.5, 0.5], ["Al", "1d", 0, 0, 0.5], ["Al", "2g", 0, 0.5, 0.8817]], "relaxed_in": "r²SCAN", "starting_structure": "a calculated one from the Alexandria database"}, "ground_state": {"method": "r²SCAN", "program": "dft", "energy_above_hull_meV_per_atom": 52, "magnetic_order": "none"}, "notes_on_the_results": {"notes": ["The plasma frequency is 5.72 eV in the ab plane and 4.23 along c, with a root mean square of 5.27. On their own k-mesh, these sums have 0.45 states per eV and atom at the Fermi level.", "The resistivity times λ is 10.3 × 10⁻¹⁶ Ω m² in the ab plane and 21.2 along c, with a harmonic mean of 12.4."]}, "run_times": {"this_property": ["r²SCAN single point with band energies (10 atoms, 256 k-points, bands at 50 k-points): 23 s on 4 vCPUs (AMD EPYC).", "r²SCAN single point with band energies, 4 runs (10 atoms, 256 k-points): from 11 s to 17 s (both of those: bands at 320 k-points) on 16 vCPUs (AMD EPYC), summing to 56 s.", "BoltzTraP2, band interpolation and Boltzmann transport, 3 runs (10 atoms): from 9 s (8 bands, 50 irreducible k-points) to 10 s (9 bands, 126 irreducible k-points) on 4 vCPUs (AMD EPYC), summing to 28 s.", "Together these used 18 vCPU-minutes."]}}